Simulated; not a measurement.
{"formula": "Cr3Si", "space_group": "R-3c", "property": "relaxed structure and ground state", "method": {"name": "B3LYP", "program": "dft", "in_general": "The crystal is relaxed with density functional theory in a plane-wave PAW code, using B3LYP, a hybrid functional that was fitted to molecules, with a fifth of exact exchange, with spin. DFT starts from a learned potential's guess (PET-MAD or PET-OMat) where that lies near the starting structure, and from the starting structure too where the guess goes far. A few collinear magnetic orders are tried wherever a moment survives, and the relaxation keeps the starting symmetry unless such an order lowers it. All this is at 0 K, for perfectly ordered crystals, without zero-point energy, spin–orbit coupling, a Hubbard U or long-range dispersion forces. Here r²SCAN relaxes each crystal first and searches its magnetic orders. B3LYP then relaxes it again on a coarser k-mesh, and its energy is corrected to the usual mesh by the change that r²SCAN shows between the two. In HSE06, where we tested it, that leaves an error of about 2 meV per atom in an insulator, and up to 20 in a metal. Where both functionals give a crystal no moments and a gap of over 0.15 eV, and r²SCAN shows that the coarser mesh displaces its structure, that is corrected in the same way."}, "caution": "Some of these results are doubtful; see the notes after them.", "structure": {"cell": {"a": 6.959, "c": 8.473}, "sites": [["Cr", "18e", 0.2775, 0, 0.25], ["Si", "6b", 0, 0, 0]], "relaxed_in": "B3LYP", "starting_structure": "a measured one from the Crystallography Open Database", "before_relaxation": {"space_group": "Pm-3n", "cell": {"a": 4.555}, "sites": [["Cr", "6c", 0.25, 0, 0.5], ["Si", "2a", 0, 0, 0]]}}, "values": {"volume_Å3_per_atom": 14.8, "density_g_per_cm3": 5.16, "formation_energy_eV_per_atom": 0.05, "band_gap_eV": 0.39, "least_direct_gap_eV": 0.66, "magnetic_order": "antiferromagnetic", "net_spin_moment_μB_per_formula_unit": 0.0, "largest_atomic_spin_moment_μB": 3.2}, "measured": ["Measured at an unlisted temperature, in space group Pm-3n: a = 4.555 Å (Arkiv foer Kemi, Mineralogi och Geologi, A 11, 1, 1933; COD 1010032). Cells that old were often given in kX units, and so may be 0.2% too short. The relaxed volume is 25.3% larger. The relaxed crystal is less symmetric than the measured one: its cell's shape differs by strains of up to 0.4%, and its atoms are displaced by up to 0.18 Å."], "notes_on_the_results": {"notes": ["Relaxed Cr₃Si: space group R-3c, 8 atoms in the primitive cell, 14.80 Å³ per atom, 5.16 g/cm³", "The crystal began in space group Pm-3n with 8 atoms in the primitive cell, and lost some of that symmetry.", "Neighbours: Cr has 8 Cr (2 at 2.48 and 6 at 2.90 Å) and 4 Si (2 at 2.63 and 2 at 2.87 Å). Si has 12 Cr (6 at 2.63 and 6 at 2.87 Å) [distorted icosahedron].", "Formation energy: 0.050 eV per atom, from antiferromagnetic bcc Cr (space group Im-3m) and Si (space group Fd-3m).", "Magnetism: antiferromagnetic, with no net moment. Spins are opposed in all of the Cr–Cr pairs at 2.48 Å and in 2/3 at 2.90 Å. The spins form alternating (001) layers, 1.4 Å apart. The moments within atomic spheres, whose radii are about 0.4 of each atom's shortest bond and so grow with it, are Cr ±3.20 μB. This order is the lowest that a search in r²SCAN found from 17 collinear starts. B3LYP didn't give both parallel and opposed spins in states that can be compared, so no energy between orders is given. In r²SCAN itself, the best order with opposed spins lies 8.0 meV per Cr below parallel spins.", "B3LYP began from r²SCAN's result, and ran on a coarser k-mesh. r²SCAN makes this crystal a metal, unlike B3LYP, so it can't correct the energy for that mesh, which may leave it off by a few meV per atom.", "r²SCAN had relaxed the crystal to 11.46 Å³ per atom.", "Band gap (B3LYP): 0.39 eV, indirect, from a point near k = (0, 0, 0.38) to a point near k = (0.17, 0.67, 0.5). The least direct gap is 0.66 eV, at a point near k = (0, 0, 0.41). Here k is in the reciprocal axes of the conventional cell. On this structure r²SCAN has no gap."]}, "run_times": {"this_calculation": ["r²SCAN single point, 19 runs: from 2 s (8 atoms, 500 k-points, light settings) to 3.4 min (16 atoms, 250 k-points, spin-polarised, light settings) on 4 vCPUs, summing to 15 min.", "r²SCAN single point, 5 runs (16 atoms, spin-polarised, light settings): from 26 s to 97 s (both of those: 6×6×6 k-mesh) on 16 vCPUs, summing to 4.5 min.", "r²SCAN relaxation (8 atoms, 500 k-points, 4 steps): 7 s on 4 vCPUs (AMD EPYC).", "r²SCAN relaxation, 3 runs (8 atoms, 500 k-points, spin-polarised): from 94 s (10 steps) to 98 s (8 steps) on 16 vCPUs, summing to 4.8 min.", "B3LYP single point, 7 runs (8 atoms, 128 k-points): from 28 s to 4.9 min (spin-polarised) on 16 vCPUs, summing to 16 min.", "B3LYP relaxation, 2 runs (8 atoms, spin-polarised): 95 s (108 k-points, 2 steps) and 24 min (128 k-points, 10 steps) on 16 vCPUs.", "r²SCAN single point with band energies, 3 runs (8 atoms, 686 k-points, spin-polarised): from 18 s (bands at 28 k-points) to 51 s (bands at 665 k-points) on 16 vCPUs, summing to 1.8 min.", "B3LYP single point with band energies, 3 runs (8 atoms, 128 k-points, spin-polarised): from 2.8 min (bands at 4 k-points) to 4.6 min (bands at 10 k-points) on 16 vCPUs, summing to 11 min.", "Together these used 18 vCPU-hours."]}}